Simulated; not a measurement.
{"formula": "Ag2Nb4O11", "space_group": "R-3c", "property": "effective masses", "method": {"name": "r²SCAN without spin–orbit coupling or phonons, as the bare bands' conductivity masses, averaged over each edge's carriers at 300 K", "program": "The DFT code and BoltzTraP2 26.3.1", "known_error": "We have no test on bands as narrow as its holes', whose masses depend strongly on the functional, and whose real carriers often hop as small polarons, while in our tests the electrons' masses of 12 semiconductors were 8% off HSE06's."}, "notes": ["A carrier's mass is the harmonic mean over directions.", "The distance to the next band is the least at one k-point, among the states within 0.1 eV of the edge.", "Coordinates of k are in the reciprocal axes of the conventional cell.", "The remaining notes are on the crystal's structure and ground state.", "A measured crystal that otherwise matches it is reported with a distortion to a lower symmetry, which the calculated one lacks.", "r²SCAN puts Cu's and Ag's filled d levels too high, so such a compound's gap is typically 0.8 to 1.5 eV too narrow, and can close."], "structure": {"cell": {"a": 6.218, "c": 36.953}, "sites": [["Ag", "12c", 0, 0, 0.1702], ["Nb", "6b", 0, 0, 0], ["Nb", "18e", 0.3628, 0, 0.25], ["O", "12c", 0, 0, 0.0933], ["O", "18e", 0.7533, 0, 0.25], ["O", "36f", 0.0354, 0.2773, 0.531]], "relaxed_in": "r²SCAN", "starting_structure": "a calculated one from the Materials Project"}, "values": {"electron_mass_mₑ": 1.8, "electron_masses_by_direction_mₑ": {"in the ab plane": 2.6, "along c": 1.2}, "electron_density_of_states_mass_mₑ": 7.5, "effective_density_of_conduction_states_at_300_K_per_cm3": 5.1e+20, "conduction_bottom_at": "near k = (0, 0.36, 0.2)", "distance_to_the_next_conduction_band_eV": 0.0, "hole_mass_mₑ": 4.0, "hole_masses_by_direction_mₑ": {"in the ab plane": 6.6, "along c": 2.2}, "hole_density_of_states_mass_mₑ": 8.8, "effective_density_of_valence_states_at_300_K_per_cm3": 6.6e+20, "valence_top_at": "near k = (0.14, 0.14, 0)", "distance_to_the_next_valence_band_eV": 0.0}, "ground_state": {"method": "r²SCAN", "program": "dft", "energy_above_hull_meV_per_atom": 8, "magnetic_order": "none"}, "run_times": {"this_property": ["r²SCAN single point with band energies, 5 runs (34 atoms, 32 k-points): from 11 s (bands at 28 k-points) to 72 s (bands at 320 k-points) on 16 vCPUs (AMD EPYC), summing to 3.9 min.", "r²SCAN single point with band energies (34 atoms, 32 k-points, bands at 1 k-point): 21 s on 4 vCPUs (AMD EPYC).", "BoltzTraP2, band interpolation and Boltzmann transport (34 atoms, 12 bands, 381 irreducible k-points): 5 s on 4 vCPUs (AMD EPYC).", "Together these used 64 vCPU-minutes."]}}